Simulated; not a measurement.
{"formula": "CaMn2Cl6", "space_group": "C2/m", "property": "magnetocrystalline anisotropy and orbital moments", "method": {"name": "r²SCAN with spin–orbit coupling, in the projected form, by second variation", "program": "dft", "known_error": "On insulators with first-row d³ or high-spin d⁵ ions in our tests, it missed the measured anisotropy by up to 0.35 meV per magnetic atom. On eight of those in the DFT code, second variation missed by up to 0.13 meV, which was half of that crystal's measured value, and gave the wrong sign for one with a tiny anisotropy. r²SCAN has no unique form for spins that can tilt. On 60 random magnets with small cells, in the DFT code but with older PAW data and coarser k-meshes, the spin–orbit part in its multicollinear form, which we trust less, differed from the projected form's by a median of 21%, and had the other sign for 6. In the projected form, second variation came within 10% of self-consistent runs for 56 of the 58 of those that had both."}, "notes": ["These values belong to the calculated collinear order, which may well not be the real one, and another order would have others.", "The anisotropy is for 0 K, and includes the dipolar energy. We haven't tested the orbital moments against measurements.", "An element's sites are numbered as they come in the structure.", "The remaining notes are on the crystal's structure and ground state.", "In our tests on five chlorides and bromides, the gap in r²SCAN with a U was up to 1.5 eV too narrow.", "r²SCAN+U+rVV10 can choose the wrong magnetic order, or give one to a crystal that really has none."], "caution": "Some of these results are doubtful; see the notes after them.", "structure": {"cell": {"a": 19.034, "b": 3.836, "c": 5.97, "beta": 89.86}, "sites": [["Ca", "2a", 0, 0, 0], ["Mn", "4i", 0.3337, 0, 0.5013], ["Cl", "4i", 0.1172, 0, 0.2647], ["Cl", "4i", 0.2209, 0, 0.7278], ["Cl", "4i", 0.442, 0, 0.2553]], "relaxed_in": "r²SCAN+U+rVV10 (U = 1.7 eV on Mn)", "starting_structure": "a calculated one from the Alexandria database"}, "values": {"anisotropy_constant_MJ_per_m3": 0.052, "anisotropy_energy_meV_per_magnetic_atom": 0.035, "easy_axis": "b", "hard_axis": "[−0.13 0 1]", "direction_is_clear_of_the_known_error": false, "spin_magnetisation_T": 0.53, "orbital_moments_μB": {"spins along b": {"Mn": 0.004}, "spins along [0.77 −0.02 1]": {"Mn": 0.004}}}, "ground_state": {"method": "r²SCAN+U+rVV10", "program": "dft", "energy_above_hull_meV_per_atom": 20, "magnetic_order": "ferromagnetic", "kind_of_order_is_decided_in_this_method": false}, "notes_on_the_results": {"notes": ["Spin–orbit coupling is added to the collinear state by second variation. In r²SCAN the spin moments within atomic spheres are Mn 4.47, Cl1 0.06, Cl2 0.09 μB. This calculation leaves out the U, so its moments and gap differ from the ground state's. Without spin–orbit coupling, and on a rough k-mesh, the gap is about 3.2 eV.", "The easiest direction comes out as b. Spins along [0.77 −0.02 1] cost 0.0353 meV per magnetic atom more, and along [−0.13 0 1], the hardest, 0.0644. The barrier between the first two is K = 0.052 MJ/m³. K is less than semilocal functionals usually miss by in an insulator, so which direction is easier isn't settled.", "In meV per magnetic atom, the energy along [0.77 −0.02 1] less that along b is made of −0.0040 from spin–orbit coupling in second variation and +0.0392 from the dipolar fields between the atoms (without a sample's shape). Half the change in each element's spin–orbit energy is Ca +0.0000, Mn −0.0008, Cl −0.0030. That splits what two elements cause together equally between them, and would add up to the first part if second order were exact.", "Orbital moments are means over a site's atoms, projected on orthogonalised (Löwdin) atomic orbitals, in second variation, and positive where parallel to the atom's spin.", "The anisotropy field 2|K|/M would be 0.244 T and the hardness 0.48, but no field, magnetic hardness or energy product is given as a value, since K's sign isn't settled.", "The dipolar part is summed over the spin density of the run without spin–orbit coupling. It leaves out each atom's field on itself, taking an atom to be all the points that lie nearest to it. With touching spheres as the atoms, it would be +0.0378 meV per magnetic atom, in place of +0.0392.", "In its projected form, r²SCAN sees the spin density only along the direction that is being tested, so a tilt of the spins away from that direction has no exchange field.", "The finest k-mesh has 192 points, with a smearing of 0.05 eV. The directions are compared by their free energies at that smearing. The PAW data and the cutoff, of 528 eV, are the defaults of the DFT code.", "The remaining notes are on the crystal's structure and ground state.", "The crystal's relaxation moved far from the starting structure.", "The magnetic order is undecided, since an order that lay near or below parallel spins in rougher runs has no final run on this structure."]}, "run_times": {"this_property": ["r²SCAN single point (18 atoms, 24 k-points, spin-polarised): 38 s on 4 vCPUs (Intel Xeon).", "NumPy and SciPy, dipolar sum over the spin density: 18 s on 4 vCPUs (Intel Xeon).", "r²SCAN single point with force-theorem magnetic anisotropy, continued from the converged state, 2 runs (18 atoms, 24 k-points, spin-polarised): 1.8 min and 6.5 min (192-point k-mesh for the non-self-consistent bands) on 4 vCPUs (Intel Xeon).", "Together these used 37 vCPU-minutes."]}}